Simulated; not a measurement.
{"formula": "VPO4", "space_group": "Cmcm", "property": "orbital make-up of the electronic states", "method": {"name": "r²SCAN+U (U = 1 eV on V), with Löwdin's projections of the states", "program": "our DFT code", "known_error": "In our tests on eleven compounds of Cr to Ni, VASP's U, which acts on other orbitals than our DFT code's, gave the d states 1 to 9 points more of the valence edge, in one made the lowest empty state another band's, and moved the d states' centre up by up to 0.4 eV and the anion's p down by up to 0.6 in the five where those were compared, while another choice of orbitals often changes a share by 10 to 60% of itself."}, "notes": ["Our DFT code projects the states on free atoms' orbitals, made orthogonal by Löwdin's method, and our own script averages over energy, so counts and shares are approximate.", "A shell's centre is the mean energy of the middle 80% of its filled states, over all its element's atoms, and its marks are the means around their 10% and 90% points. Its count includes its share of the bonds, so a formally empty shell has one too.", "What a shell has below the lowest energy that is counted, as in the 2s bands of N, O and F, is left out, so its count can be short.", "Energies are from the valence-band top, and states are counted down to −12 eV. A shell may have gaps between its marks, so its centre is a mean and needn't be a level. Weight in a distant band can pull a mark far out, and the centre too.", "The U lowers the filled states of the shell that it acts on and raises the empty ones, so these figures depend on its size.", "The shares of the highest filled and the lowest empty state are means over any states that are degenerate with them. Those within 0.3 eV can differ, since a flatter band nearby can outweigh that state.", "The rest of the states lies in shells that aren't named, such as most elements' outer s, or in no orbital, as between the atoms. Most metals' empty p shells aren't projected on, so their neighbours' counts and shares take in part of that weight.", "The remaining notes are on the crystal's structure and ground state.", "In our tests on oxides, the gap in r²SCAN with a U missed measured ones by 0.5 eV on average, and was about as often too wide as too narrow.", "r²SCAN+U can choose the wrong magnetic order, or give one to a crystal that really has none."], "caution": "The crystal's structure or ground state is in some doubt; see the notes after the results.", "values": {"filled_shells": {"V 3d": {"electrons_per_atom": 3.1, "centre_eV": -2.24, "lower_mark_eV": -6.7, "upper_mark_eV": -0.1}, "P 3p": {"electrons_per_atom": 1.0, "centre_eV": -6.71, "lower_mark_eV": -7.6, "upper_mark_eV": -3.9}, "O 2p": {"electrons_per_atom": 5.0, "centre_eV": -4.45, "lower_mark_eV": -7.8, "upper_mark_eV": -2.1}}, "shares_within_0.3_eV_of_the_valence_band_top_percent": {"V 3d": 75, "O 2p": 22, "P 3p": 1, "the rest": 3}, "shares_within_0.3_eV_of_the_conduction_band_bottom_percent": {"V 3d": 84, "O 2p": 13, "P 3p": 1, "the rest": 1}, "shares_of_the_highest_filled_state_percent": {"V 3d": 73, "O 2p": 25, "the rest": 2}, "shares_of_the_lowest_empty_state_percent": {"V 3d": 87, "O 2p": 10, "P 3p": 1, "the rest": 2}}, "structure": {"cell": {"a": 5.25, "b": 7.81, "c": 6.294}, "sites": [["V", "4a", 0, 0, 0], ["P", "4c", 0, 0.3505, 0.25], ["O", "8f", 0, 0.2439, 0.0482], ["O", "8g", 0.2432, 0.4659, 0.25]], "relaxed_in": "r²SCAN+U (U = 1 eV on V)", "starting_structure": "a measured one from the Crystallography Open Database"}, "ground_state": {"method": "r²SCAN+U", "program": "our DFT code", "energy_above_hull_meV_per_atom": 0, "magnetic_order": "antiferromagnetic"}, "notes_on_the_results": {"notes": ["The remaining notes are on the crystal's structure and ground state.", "The electrons with a U may settle in several states, and this is the lowest that a search found in this cell."]}, "run_times": {"this_property": ["Our DFT code, r²SCAN+U single point with density of states (24 atoms, 80 k-points, 693-point k-mesh for the density of states, spin-polarised): 47 s on 16 vCPUs (AMD EPYC)."]}}